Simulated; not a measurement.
{"formula": "Sr2LaBiO6", "space_group": "R-3", "property": "band gap", "method": {"name": "HSE06, without phonons or spin–orbit coupling, but for the values that name the coupling", "program": "dft", "known_error": "In our tests on 150 semiconductors to which it gave 1 to 4 eV, HSE06 missed the measured gap by 0.3 eV on average, and was up to about 1 eV too narrow in ionic ones."}, "notes": ["The change that spin–orbit coupling makes to the gap is from HSE06 made self-consistent with it.", "Coordinates of k are in the reciprocal axes of the conventional cell."], "caution": "The crystal's structure or ground state is in some doubt; see the notes after the results.", "structure": {"cell": {"a": 6.171, "c": 14.701}, "sites": [["Sr", "6c", 0, 0, 0.2668], ["La", "3a", 0, 0, 0], ["Bi", "3b", 0, 0, 0.5], ["O", "18f", 0.0339, 0.4204, 0.251]], "relaxed_in": "r²SCAN", "starting_structure": "a calculated one from the Open Quantum Materials Database"}, "values": {"band_gap_eV": 3.79, "gap_type": "indirect", "valence_top_at": "zone-boundary point k = (0.5, 0, 0.5)", "conduction_bottom_at": "zone-boundary point k = (0, 0.5, 1)", "least_direct_gap_eV": 4.05, "least_direct_gap_at": "zone-boundary point k = (0, 0.5, 1)", "band_gap_with_spin_orbit_eV": 3.78, "least_direct_gap_with_spin_orbit_eV": 4.09}, "ground_state": {"method": "r²SCAN", "program": "dft", "energy_above_hull_meV_per_atom": 20, "band_gap_eV": 2.83, "band_gap_with_spin_orbit_eV": 2.84, "magnetic_order": "none"}, "notes_on_the_results": {"notes": ["The remaining notes are on the crystal's structure and ground state.", "The crystal lies 20 meV per atom above another structure of this formula, one from the Materials Project in space group P2_1/c."]}, "run_times": {"this_property": ["HSE06 single point with band energies, 2 runs (10 atoms): 11 s (3×3×3 k-mesh, bands at 2 k-points) and 21 s (4×4×4 k-mesh, bands at 1 k-point) on 16 vCPUs (AMD EPYC).", "HSE06+SOC single point with band energies (10 atoms, 3×3×3 k-mesh, bands at 2 k-points): 52 s on 16 vCPUs (AMD EPYC).", "Together these used 22 vCPU-minutes."]}}